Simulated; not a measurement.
{"formula": "Sr6RhPd", "space_group": "C2/m", "property": "plasma frequency and Fermi velocity", "method": {"name": "r²SCAN+rVV10", "program": "The DFT code and BoltzTraP2 26.3.1", "known_error": "In our tests on 28 metals, its plasma frequencies missed the measured ones by 13% in the median and were mostly too high, most of all in the magnets Fe and FeSn, at 1.7 and 2.6 times the measured."}, "notes": ["BoltzTraP2 interpolated the bands from 1369 irreducible k-points. The sums over the Fermi surface are at 300 K, without spin–orbit coupling. The plasma frequency is Drude's, unscreened. All electrons are taken to have one mean free path λ, which isn't calculated. Correlations that make electrons heavier are left out."], "values": {"plasma_frequency_eV": 2.41, "rms_fermi_velocity_1e5_m_per_s": 4.06, "resistivity_times_mean_free_path_1e-16_ohm_m2": 36.8, "lowest_plasma_frequency_eV": 2.13, "highest_plasma_frequency_eV": 2.77, "resistivity_times_mean_free_path_along_best_axis_1e-16_ohm_m2": 27.1, "resistivity_times_mean_free_path_along_worst_axis_1e-16_ohm_m2": 51.8}, "structure": {"cell": {"a": 7.41, "b": 12.726, "c": 7.406, "beta": 107.61}, "sites": [["Sr", "4i", 0.2479, 0, 0.7555], ["Sr", "8j", 0.2423, 0.1584, 0.2452], ["Rh", "2a", 0, 0, 0], ["Pd", "2d", 0, 0.5, 0.5]], "relaxed_in": "r²SCAN+rVV10", "starting_structure": "a calculated one from the Alexandria database"}, "ground_state": {"method": "r²SCAN+rVV10", "program": "dft", "energy_above_hull_meV_per_atom": 20, "magnetic_order": "none"}, "notes_on_the_results": {"notes": ["The plasma frequency is 2.77 eV at 3° from [101], 2.28 along b and 2.13 at 3° from [10−1], with a root mean square of 2.41. On their own k-mesh, these sums have 0.56 states per eV and atom at the Fermi level.", "The resistivity times λ is 27.1 × 10⁻¹⁶ Ω m² at 2° from [101], 39.5 along b and 51.8 at 2° from [10−1], with a harmonic mean of 36.8."]}, "run_times": {"this_property": ["r²SCAN+rVV10 single point with band energies, 7 runs (8 atoms, 135 k-points): from 10 s (bands at 75 k-points) to 36 s (bands at 1,369 k-points) on 16 vCPUs (AMD EPYC), summing to 2.2 min.", "BoltzTraP2, band interpolation and Boltzmann transport, 4 runs (8 atoms, 6 bands): from 3 s (75 irreducible k-points) to 12 s (1,369 irreducible k-points) on 4 vCPUs (AMD EPYC), summing to 25 s.", "Together these used 38 vCPU-minutes."]}}